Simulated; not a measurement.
{"formula": "RbEuGaTe3", "space_group": "Cmcm", "property": "band gap", "method": {"name": "HSE06, without phonons or spin–orbit coupling", "program": "our DFT code", "known_error": "In our tests on three rock-salt chalcogenides of divalent europium, HSE06's gap was 1 to 1.5 eV narrower than the measured one, and we have no test on its other compounds."}, "notes": ["With divalent europium this gap depends on the code: VASP's is usually about 0.3 eV narrower than our DFT code's.", "Spin–orbit coupling, which is left out, may narrow or close this gap.", "In our tests on 257 tellurides, it took 0.2 eV off the gap in the median, and up to 0.6.", "HSE06 with spin–orbit coupling isn't set up here for magnets.", "The remaining notes are on the crystal's structure and ground state.", "r²SCAN can make the volume of a compound of divalent Eu 5% too small."], "caution": "The crystal's structure or ground state is in some doubt; see the notes after the results.", "values": {"band_gap_eV": 0.51, "gap_type": "direct", "valence_top_at": "Γ", "conduction_bottom_at": "Γ", "least_direct_gap_eV": 0.51, "band_gap_with_spin_orbit_eV": null}, "structure": {"cell": {"a": 4.521, "b": 15.811, "c": 12.278}, "sites": [["Rb", "4c", 0, 0.2577, 0.25], ["Eu", "4a", 0, 0, 0], ["Ga", "4c", 0, 0.5449, 0.25], ["Te", "4c", 0, 0.9411, 0.25], ["Te", "8f", 0, 0.3643, 0.5728]], "relaxed_in": "r²SCAN+rVV10", "starting_structure": "a calculated one from the Open Quantum Materials Database"}, "ground_state": {"method": "r²SCAN+rVV10", "program": "our DFT code", "energy_above_hull_meV_per_atom": 47, "band_gap_eV": 0.0, "band_gap_with_spin_orbit_eV": 0.0, "magnetic_order": "antiferromagnetic", "kind_of_order_is_decided_in_this_method": false}, "notes_on_the_results": {"notes": ["The structure was relaxed as a metal's, since r²SCAN+rVV10 leaves it no gap.", "The remaining notes are on the crystal's structure and ground state.", "The magnetic order is undecided, since the lowest states are too close to rank with confidence.", "r²SCAN puts europium's filled 4f states too high, which often closes a gap. In that functional the crystal's electrons nearly fill whole bands, so the real one may well be a semiconductor.", "Spin–orbit coupling takes the ground state's density of states at the Fermi level from 0.45 to 1.00 per eV per atom. So large a change may come from a sharp peak, and is then unreliable.", "r²SCAN+rVV10 can choose the wrong magnetic order in a metal."]}, "run_times": {"this_property": ["Our DFT code, HSE06 single point with band energies, 3 runs (12 atoms, 48 k-points, spin-polarised): from 39 s to 55 s (both of those: bands at 8 k-points) on 32 vCPUs (AMD EPYC), summing to 2.3 min.", "Our DFT code, PBEsol+U single point, 2 runs (12 atoms, 10 k-points, spin-polarised): 6 to 7 s each on 4 vCPUs (AMD EPYC).", "Our DFT code, PBEsol+U search for the lowest filling of the orbitals (12 atoms, 10 k-points, spin-polarised, light settings): 21 s on 4 vCPUs (AMD EPYC).", "Together these used 77 vCPU-minutes."]}}